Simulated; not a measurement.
{"formula": "BaSrAg2Se2F2", "space_group": "P4mm", "property": "phonon spectrum", "method": {"name": "harmonic phonons by finite displacements in r²SCAN", "program": "The DFT code for the forces and phonopy 4.13 for the interpolation, with our own scripts for the force constants and sums", "known_error": "In our tests of r²SCAN on insulators without moments, the highest optical frequency at Γ, without any longitudinal shift, was typically 1.3% from the measured one (91 crystals) and the entropy at 298 K 1.2% (62), with nine in ten within about 6 and 4%, but one soft polar mode was 30% too low."}, "notes": ["The force constants are from frozen waves at 8 distinct wavevectors, on a superlattice that is at least 12 Å across.", "The LO–TO splitting is from Born charges and ε∞ found by perturbation theory with r²SCAN.", "The optical frequencies at Γ are without the shift of the longitudinal modes.", "The sums over the modes are given whether or not the crystal survives to each temperature, and leave out anharmonicity and thermal expansion.", "An instability between the calculated wavevectors could be missed, as could a weak one to a uniform strain.", "The Debye temperature is that of a Debye spectrum with the same mean frequency, and can lie far from the usual one, which rests on the sound waves.", "The dispersion's lines are in the reciprocal axes of the conventional cell, and run from Γ up to the wave that doubles the primitive cell. A point with * is interpolated, which is least sure for the lowest branches, and can make a real mode imaginary. At ζ = 0 the longitudinal modes have their shift for that direction.", "The remaining notes are on the crystal's structure and ground state.", "r²SCAN puts Cu's and Ag's filled d levels too high, so such a compound's gap is typically 0.6 to 1.1 eV too narrow, and can close."], "values": {"has_imaginary_modes": false, "highest_frequency_cm-1": 351, "optical_frequencies_at_gamma_cm-1": [46, 46, 66, 66, 67, 81, 95, 95, 101, 101, 128, 134, 134, 134, 168, 210, 210, 216, 264, 264, 277], "highest_longitudinal_frequency_at_gamma_cm-1": 351, "frequencies_at_zone_boundary_cm-1": {"Z": [30, 30, 38, 38, 49, 63, 68, 73, 73, 80, 80, 108, 108, 133, 133, 138, 161, 168, 210, 210, 216, 264, 264, 351], "M": [37, 42, 54, 54, 68, 70, 84, 100, 100, 102, 139, 139, 142, 142, 146, 151, 157, 157, 183, 199, 223, 223, 296, 297], "A": [37, 42, 54, 54, 70, 71, 81, 99, 99, 100, 138, 138, 146, 147, 147, 151, 155, 155, 183, 199, 223, 223, 296, 296], "X": [51, 54, 54, 57, 63, 65, 79, 80, 87, 91, 106, 113, 131, 133, 141, 151, 154, 161, 228, 231, 235, 241, 262, 267], "R": [54, 55, 57, 58, 64, 65, 71, 79, 83, 87, 106, 114, 131, 135, 145, 153, 156, 157, 228, 231, 235, 241, 262, 268]}, "dispersion_cm-1": {"(ζ, 0, 0)": {"ζ = 0": [0, 0, 0, 46, 49, 66, 66, 67, 81, 95, 97, 101, 128, 129, 134, 134, 136, 168, 210, 216, 253, 264, 265, 277], "ζ = 1/8*": [18, 22, 35, 51, 53, 66, 67, 68, 78, 95, 101, 107, 127, 130, 132, 136, 142, 164, 212, 217, 255, 262, 262, 275], "ζ = 1/4*": [34, 42, 48, 61, 64, 65, 67, 74, 78, 93, 102, 124, 125, 127, 133, 145, 147, 157, 217, 218, 249, 257, 261, 271], "ζ = 3/8*": [46, 50, 54, 63, 63, 68, 69, 73, 90, 93, 104, 119, 126, 132, 142, 149, 151, 159, 222, 226, 238, 249, 262, 269], "ζ = 1/2": [51, 54, 54, 57, 63, 65, 79, 80, 87, 91, 106, 113, 131, 133, 141, 151, 154, 161, 228, 231, 235, 241, 262, 267]}, "(ζ, ζ, 0)": {"ζ = 0": [0, 0, 0, 46, 49, 66, 66, 67, 81, 95, 97, 101, 128, 129, 134, 134, 136, 168, 210, 216, 253, 264, 265, 277], "ζ = 1/8*": [28, 30, 44, 53, 60, 64, 64, 69, 77, 103, 106, 108, 125, 129, 136, 137, 143, 160, 207, 217, 256, 257, 263, 276], "ζ = 1/4": [36, 52, 56, 57, 63, 65, 72, 76, 90, 111, 121, 123, 126, 133, 144, 144, 148, 153, 201, 220, 233, 243, 277, 284], "ζ = 3/8*": [38, 49, 55, 55, 63, 68, 79, 93, 95, 107, 135, 137, 137, 145, 145, 148, 152, 153, 191, 208, 222, 230, 291, 293], "ζ = 1/2": [37, 42, 54, 54, 68, 70, 84, 100, 100, 102, 139, 139, 142, 142, 146, 151, 157, 157, 183, 199, 223, 223, 296, 297]}, "(0, 0, ζ)": {"ζ = 0": [0, 0, 0, 46, 46, 66, 66, 67, 87, 95, 95, 101, 101, 133, 134, 134, 161, 168, 210, 210, 216, 264, 264, 351], "ζ = 1/8*": [10, 10, 14, 46, 46, 67, 67, 67, 84, 92, 92, 103, 103, 133, 133, 134, 161, 168, 210, 210, 216, 264, 264, 351], "ζ = 1/4*": [19, 19, 29, 44, 44, 67, 69, 69, 78, 88, 88, 106, 106, 133, 133, 136, 161, 168, 210, 210, 216, 264, 264, 351], "ζ = 3/8*": [26, 26, 40, 40, 42, 67, 69, 71, 71, 83, 83, 107, 107, 133, 133, 138, 161, 168, 210, 210, 216, 264, 264, 351], "ζ = 1/2": [30, 30, 38, 38, 49, 63, 68, 73, 73, 80, 80, 108, 108, 133, 133, 138, 161, 168, 210, 210, 216, 264, 264, 351]}}, "density_of_states": {"bin_width_cm-1": 20, "percent_of_modes": [0, 3, 13, 15, 8, 6, 14, 14, 0, 1, 5, 7, 3, 5, 3, 0, 0, 0]}, "mean_frequency_cm-1": 134, "mean_frequency_by_element_cm-1": {"Ag": 69, "Ba": 101, "Sr": 118, "Se": 124, "F": 234}, "debye_temperature_of_the_mean_frequency_K": 257, "widest_gap_cm-1": 15, "branch_groups": [{"branches": 18, "range_cm-1": [0, 168], "kinetic_energy_percent": {"Ag": 33, "Se": 33, "Ba": 16, "Sr": 16}}, {"branches": 6, "range_cm-1": [183, 351], "kinetic_energy_percent": {"F": 94}}], "zero_point_energy_meV_per_atom": 24.9, "vibrational_free_energy_meV_per_atom": {"50 K": 24, "100 K": 18, "200 K": -8, "298 K": -44, "600 K": -200, "1000 K": -466}, "vibrational_entropy_J_per_K_mol_atoms": {"50 K": 6.6, "100 K": 16.7, "200 K": 31.0, "298 K": 40.4, "600 K": 57.4, "1000 K": 70.0}, "isochoric_heat_capacity_J_per_K_mol_atoms": {"50 K": 10.7, "100 K": 18.1, "200 K": 22.7, "298 K": 23.9, "600 K": 24.7, "1000 K": 24.8}, "isochoric_specific_heat_at_298_K_J_per_g_K": 0.3, "mean_on_site_force_constant_N_per_m": {"Ag": 37, "Ba": 98, "Sr": 82, "Se": 78, "F": 64}, "rms_displacement_along_one_axis_at_298_K_Å": {"Ag": 0.148, "Ba": 0.096, "Sr": 0.102, "Se": 0.105, "F": 0.11}, "rms_displacement_along_one_axis_at_0_K_Å": {"Ag": 0.051, "Ba": 0.038, "Sr": 0.044, "Se": 0.045, "F": 0.065}, "rms_displacement_by_axis_at_298_K_Å": {"Ag": {"c": 0.143, "perpendicular to c": 0.15}, "Ba": {"c": 0.106, "perpendicular to c": 0.091}, "Sr": {"c": 0.107, "perpendicular to c": 0.099}, "Se": {"c": 0.109, "perpendicular to c": 0.102}, "F": {"c": 0.115, "perpendicular to c": 0.107}}}, "structure": {"cell": {"a": 4.256, "c": 9.424}, "sites": [["Ag", "2c", 0.5, 0, 0], ["Ba", "1a", 0, 0, 0.3513], ["Sr", "1b", 0.5, 0.5, 0.6582], ["Se", "1a", 0, 0, 0.8124], ["Se", "1b", 0.5, 0.5, 0.1905], ["F", "2c", 0.5, 0, 0.5182]], "relaxed_in": "r²SCAN", "starting_structure": "a calculated one from the Open Quantum Materials Database"}, "ground_state": {"method": "r²SCAN", "program": "dft", "energy_above_hull_meV_per_atom": 7, "magnetic_order": "none"}, "notes_on_the_results": {"notes": ["The zone's boundary is listed only where a wave doubles the cell. The softest mode there has 80% of its kinetic energy on Ag and 12% on Se, and moves the atoms mostly perpendicular to c. Ag moves furthest."]}, "run_times": {"this_property": ["r²SCAN single point, 13 runs (8 atoms, 128 k-points): 11 to 24 s each on 4 vCPUs (AMD EPYC), summing to 4.2 min.", "r²SCAN single point, 44 runs: from 13 s (16 atoms, 64 k-points) to 53 s (32 atoms, 32 k-points) on 16 vCPUs (AMD EPYC), summing to 18 min.", "r²SCAN DFPT permittivity and Born charges with their ground state (8 atoms, 100 k-points, further k-points of its own for the field's response): 58 s on 4 vCPUs (AMD EPYC).", "phonopy, phonon spectrum and thermal properties from given force constants (8 atoms): 2 s on 4 vCPUs (AMD EPYC).", "phonopy, phonon density of states from given force constants (8 atoms): 1 s on 4 vCPUs (AMD EPYC).", "phonopy, phonon dispersion from given force constants (8 atoms): 1 s on 4 vCPUs (AMD EPYC).", "Together these used 5.2 vCPU-hours."]}}